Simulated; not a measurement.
{"material": "amorphous Nb₀.₅Zr₀.₅O₁.₃₇N₀.₅₉ on monolayer WSe₂", "family": "amorphous insulators on monolayer channels", "design": {"channel": "WSe2", "host": "Nb", "guest": "Zr", "share": 0.5, "nitrogen": 0.3}, "what": "one periodic stack of amorphous Nb₀.₅Zr₀.₅O₁.₃₇N₀.₅₉ and monolayer WSe₂, with two interfaces", "formula": "Nb20W12Zr20H8N24O58Se24", "method": "A stack is periodic, with one perfect trigonal prismatic sheet of 12 formula units between the two faces of a film of the insulator. The film was melted and quenched alone by the learned potential PET-MAD, with every mass set to 25 u, and four hydrogens on each face, which extra anions balance (two H₂O in an oxide). Restraints kept it within 21 Å, the anions apart, and each hydrogen on an anion near its face. That potential, with D3's dispersion, laid the sheet on the film and set the stack's height. Then r²SCAN+rVV10 relaxed its atoms for up to about eight steps at Γ, and r²SCAN at one other k-point lined up the sheet and the film's middle by the potentials at their atoms. The insulator's edges are medians over 6 cells of the glass alone, which PET-MAD quenched and r²SCAN relaxed. They are from PBE0 with 1/ε∞ of exact exchange, in one snapshot of PET-MAD's zero-point and 300 K vibrations. The sheet is cut from the 2H crystal, as r²SCAN+rVV10 relaxes that. Its edges are the free sheet's in HSE06, each moved as spin–orbit coupling moves r²SCAN's. The code is our DFT code, but for the crystal, the spin–orbit shifts and the glass's ε∞, which are VASP's.", "check_against_measurements": {"summary": "This method failed its check, against 20 barriers for holes by photoemission on MoS₂ and WS₂ of one or more layers. A change of insulator was 1.31 eV off (root mean square), where 0.5 was allowed and predicting no change gives 1.28. The values were 1.0 eV off, and the worst, one each of TiO₂ and ZnO, 2.5 eV. Three changes of channel on silica were 0.95 eV off, against 0.57. Six conduction edges by internal photoemission were from 0.4 eV too low to 1.4 eV too high. These figures are from before hydrogen was tethered to the anions in the melt. The channel's gap, which the barrier for electrons subtracts, is unchecked, as are the density, the permittivity and the bonds.", "properties": {}}, "caveats": ["The barriers rest on the dipoles of the film's faces, which the potential and the assumed amount of hydrogen set, and the standard errors leave that out. The potential feels no long-range field, and nothing keeps a film unpolarised. So a stack's barriers are for the film's middle, between faces whose own can differ by 2 eV. An insulator that is grown on a sheet may meet it quite differently, and its screening of the sheet's gap isn't included.", "A stack has a gap if r²SCAN gives it over 0.3 eV at its one k-point. The others are averaged in, and the mean is unsound if they are the majority.", "By our own rule, a cell is partly crystallised if its cations' strongest Bragg peak is over half a perfect crystal's. Glassy ones have 0.15 to 0.4 of it, and some lie between.", "The hybrid's gaps of these glasses can miss those of real films by about 2 eV either way. Silica's is 9.9 eV against a measured 8.9 (Afanas'ev and Stesmans, 2000).", "The quick quench leaves defects in some films, such as molecules of water, or silicon with under four anions."], "this_stack": {"electron_barrier_ev": -0.303, "hole_barrier_ev": 1.94, "r2scan_gap_at_one_k_point_ev": 1.769}, "mean_of_all_stacks": {"electron_barrier_ev": -0.256, "hole_barrier_ev": 1.893, "percent_with_a_gap": 100.0}, "partly_crystallised": false, "strongest_bragg_peak_of_the_cations": 0.234, "closest_pair_across_without_hydrogen": {"atoms": "Se–O", "angstrom": 2.98}, "hydrogens_on_no_anion": 0, "oxygens_with_two_or_more_hydrogens": 0, "quench_ps": 14.4, "structure_from_learned_potential": {"lattice_angstrom": [[11.424, 0.0, 0.0], [-5.712, 9.894, 0.0], [0.0, 0.0, 25.971]], "sites_fractional": [["W", 0.1658, 0.6861, 0.0683], ["Se", 0.8318, 0.3524, 0.0042], ["Se", 0.8333, 0.354, 0.1326], ["W", 0.3322, 0.0204, 0.0689], ["Se", 0.9991, 0.686, 0.0041], ["Se", 0.999, 0.6868, 0.1317], ["W", 0.1661, 0.187, 0.0681], ["Se", 0.8325, 0.8532, 0.004], ["Se", 0.833, 0.854, 0.1315], ["W", 0.3326, 0.5202, 0.0685], ["Se", 0.9993, 0.1866, 0.004], ["Se", 0.9992, 0.1866, 0.1321], ["W", 0.4997, 0.8538, 0.069], ["Se", 0.166, 0.5199, 0.0042], ["Se", 0.1655, 0.5196, 0.1323], ["W", 0.4989, 0.3545, 0.069], ["Se", 0.1667, 0.0202, 0.0042], ["Se", 0.1651, 0.0201, 0.1322], ["W", 0.6658, 0.6868, 0.0683], ["Se", 0.3335, 0.3542, 0.0042], ["Se", 0.3315, 0.3534, 0.1326], ["W", 0.8326, 0.0205, 0.068], ["Se", 0.4996, 0.688, 0.005], ["Se", 0.4995, 0.6867, 0.1326], ["W", 0.6665, 0.1871, 0.069], ["Se", 0.333, 0.8539, 0.0051], ["Se", 0.332, 0.853, 0.1326], ["W", 0.8321, 0.5194, 0.0681], ["Se", 0.4994, 0.1886, 0.0064], ["Se", 0.4992, 0.1872, 0.133], ["W", 0.9996, 0.8538, 0.0679], ["Se", 0.6655, 0.5199, 0.0043], ["Se", 0.6661, 0.5206, 0.1322], ["W", 0.9991, 0.3532, 0.0681], ["Se", 0.6651, 0.0203, 0.0046], ["Se", 0.6668, 0.0203, 0.1327], ["O", 0.516, 0.4123, 0.6606], ["Zr", 0.4354, 0.0041, 0.8382], ["Nb", 0.5366, 0.719, 0.4185], ["O", 0.7164, 0.4247, 0.5999], ["O", 0.489, 0.6021, 0.8876], ["O", 0.6915, 0.9076, 0.4189], ["O", 0.1751, 0.6765, 0.6576], ["O", 0.5919, 0.4329, 0.5268], ["N", 0.5161, 0.0375, 0.5369], ["N", 0.3071, 0.4946, 0.6773], ["Zr", 0.4956, 0.7008, 0.5443], ["O", 0.5657, 0.8125, 0.6142], ["Nb", 0.1519, 0.3165, 0.5564], ["O", 0.764, 0.1919, 0.4379], ["O", 0.2448, 0.0808, 0.4119], ["Nb", 0.2483, 0.5788, 0.6263], ["Zr", 0.6267, 0.0128, 0.5989], ["O", 0.3326, 0.5938, 0.4068], ["O", 0.0092, 0.9253, 0.7855], ["Zr", 0.965, 0.3149, 0.4634], ["Nb", 0.7201, 0.4761, 0.6849], ["Nb", 0.47, 0.4229, 0.5894], ["O", 0.903, 0.7173, 0.3394], ["N", 0.0989, 0.4284, 0.5985], ["Zr", 0.8967, 0.4023, 0.602], ["O", 0.2763, 0.914, 0.6108], ["O", 0.4066, 0.4245, 0.7564], ["Zr", 0.6079, 0.4722, 0.4471], ["N", 0.6197, 0.1867, 0.8086], ["Zr", 0.985, 0.5991, 0.3622], ["Nb", 0.9029, 0.1258, 0.6846], ["Nb", 0.5261, 0.748, 0.8439], ["O", 0.4281, 0.3654, 0.4121], ["O", 0.8118, 0.6842, 0.2367], ["O", 0.899, 0.2728, 0.6576], ["N", 0.5223, 0.7959, 0.3499], ["Zr", 0.9844, 0.6005, 0.4858], ["Zr", 0.872, 0.7909, 0.4148], ["N", 0.4466, 0.2187, 0.5841], ["Zr", 0.3272, 0.8951, 0.6919], ["N", 0.7539, 0.9014, 0.2713], ["O", 0.6704, 0.3157, 0.721], ["Zr", 0.7767, 0.6144, 0.5621], ["Nb", 0.4299, 0.1333, 0.4136], ["O", 0.0146, 0.0353, 0.8812], ["Nb", 0.5913, 0.2522, 0.5474], ["N", 0.0856, 0.1739, 0.6921], ["Nb", 0.8811, 0.9889, 0.5351], ["Nb", 0.7573, 0.3096, 0.3752], ["O", 0.7443, 0.117, 0.3381], ["N", 0.0532, 0.9477, 0.2606], ["O", 0.107, 0.2442, 0.4317], ["N", 0.6006, 0.6152, 0.5883], ["O", 0.8758, 0.4162, 0.3232], ["N", 0.6993, 0.7874, 0.817], ["N", 0.7915, 0.1038, 0.744], ["O", 0.0545, 0.9264, 0.6357], ["Nb", 0.6902, 0.3982, 0.7979], ["Nb", 0.8907, 0.8336, 0.2845], ["O", 0.8724, 0.9182, 0.3567], ["O", 0.3941, 0.7628, 0.7089], ["Nb", 0.4326, 0.6256, 0.7263], ["Nb", 0.3003, 0.7607, 0.421], ["O", 0.56, 0.4065, 0.8407], ["Zr", 0.3006, 0.2959, 0.6979], ["N", 0.9425, 0.9547, 0.4715], ["Zr", 0.4053, 0.4392, 0.8344], ["O", 0.842, 0.8272, 0.5693], ["O", 0.3955, 0.9976, 0.7574], ["Nb", 0.7204, 0.9502, 0.3394], ["Zr", 0.228, 0.0744, 0.5994], ["Zr", 0.0262, 0.7284, 0.641], ["O", 0.7239, 0.2164, 0.5857], ["O", 0.5112, 0.1071, 0.903], ["N", 0.468, 0.7898, 0.4726], ["N", 0.9801, 0.6438, 0.5685], ["O", 0.1331, 0.8472, 0.7111], ["O", 0.2847, 0.2936, 0.5068], ["O", 0.1646, 0.4326, 0.4983], ["O", 0.8349, 0.4526, 0.8331], ["N", 0.7465, 0.4511, 0.4032], ["O", 0.538, 0.2379, 0.4698], ["O", 0.0048, 0.7294, 0.4245], ["Zr", 0.1487, 0.0985, 0.4734], ["Zr", 0.3138, 0.8824, 0.5354], ["O", 0.5544, 0.9283, 0.7995], ["O", 0.4931, 0.575, 0.4771], ["O", 0.5487, 0.0237, 0.6731], ["N", 0.6223, 0.7076, 0.7109], ["O", 0.9599, 0.2037, 0.5314], ["O", 0.8083, 0.637, 0.4849], ["Nb", 0.619, 0.0706, 0.7472], ["N", 0.3955, 0.6181, 0.8007], ["O", 0.9037, 0.5162, 0.6681], ["O", 0.2492, 0.2619, 0.8529], ["O", 0.3369, 0.7244, 0.5708], ["N", 0.7481, 0.5696, 0.7493], ["O", 0.253, 0.9961, 0.8509], ["Zr", 0.612, 0.0029, 0.4691], ["O", 0.1904, 0.713, 0.3607], ["O", 0.8157, 0.6713, 0.6464], ["O", 0.8958, 0.4059, 0.5189], ["Zr", 0.7329, 0.8029, 0.642], ["N", 0.875, 0.9129, 0.7049], ["N", 0.9859, 0.4705, 0.4213], ["O", 0.557, 0.2013, 0.3602], ["O", 0.2702, 0.2868, 0.6121], ["Nb", 0.0795, 0.9934, 0.7129], ["O", 0.3502, 0.5047, 0.5704], ["O", 0.6702, 0.6583, 0.4054], ["O", 0.4269, 0.8386, 0.8822], ["O", 0.0882, 0.1064, 0.5571], ["N", 0.6979, 0.9487, 0.5277], ["O", 0.2318, 0.0039, 0.5205], ["O", 0.8122, 0.0166, 0.6213], ["N", 0.4165, 0.9654, 0.428], ["N", 0.197, 0.7284, 0.479], ["O", 0.2831, 0.1089, 0.6762], ["Nb", 0.7775, 0.7655, 0.7587], ["Nb", 0.1506, 0.0706, 0.8304], ["Zr", 0.291, 0.4124, 0.4425], ["O", 0.2188, 0.1447, 0.7628], ["H", 0.1467, 0.014, 0.2479], ["H", 0.8651, 0.6698, 0.2115], ["H", 0.4552, 0.7477, 0.321], ["H", 0.7346, 0.9209, 0.2352], ["H", 0.55, 0.2034, 0.9049], ["H", 0.0116, 0.1018, 0.9031], ["H", 0.3923, 0.8221, 0.9172], ["H", 0.6897, 0.1928, 0.8347]]}, "structure_after_r2scan": {"lattice_angstrom": [[11.424, 0.0, 0.0], [-5.712, 9.894, 0.0], [0.0, 0.0, 25.971]], "sites_fractional": [["W", 0.1617, 0.7271, 0.0637], ["Se", 0.8278, 0.3939, 0.999], ["Se", 0.8287, 0.3948, 0.1279], ["W", 0.3281, 0.061, 0.0637], ["Se", 0.9951, 0.7277, 0.9991], ["Se", 0.995, 0.7277, 0.1274], ["W", 0.1621, 0.2276, 0.0634], ["Se", 0.8284, 0.8944, 0.9991], ["Se", 0.8288, 0.894, 0.1279], ["W", 0.3279, 0.5607, 0.0636], ["Se", 0.9948, 0.227, 0.9992], ["Se", 0.9954, 0.2278, 0.1277], ["W", 0.4955, 0.895, 0.064], ["Se", 0.1617, 0.561, 0.999], ["Se", 0.1613, 0.5604, 0.1279], ["W", 0.4949, 0.3958, 0.0637], ["Se", 0.1624, 0.0612, 0.9989], ["Se", 0.1617, 0.0613, 0.1278], ["W", 0.6623, 0.7276, 0.0635], ["Se", 0.3283, 0.3946, 0.999], ["Se", 0.3278, 0.3944, 0.1279], ["W", 0.8283, 0.0606, 0.0638], ["Se", 0.4953, 0.7285, 0.9999], ["Se", 0.4953, 0.7275, 0.128], ["W", 0.6622, 0.2277, 0.0638], ["Se", 0.3281, 0.894, 0.9997], ["Se", 0.3281, 0.8943, 0.1281], ["W", 0.8275, 0.5605, 0.0633], ["Se", 0.495, 0.2296, 0.0005], ["Se", 0.495, 0.2283, 0.1279], ["W", 0.9955, 0.8949, 0.0633], ["Se", 0.6615, 0.5612, 0.9988], ["Se", 0.6611, 0.5609, 0.1278], ["W", 0.9949, 0.3943, 0.0634], ["Se", 0.6622, 0.0608, 0.9995], ["Se", 0.6622, 0.0613, 0.1283], ["O", 0.5185, 0.399, 0.6632], ["Zr", 0.4331, 0.991, 0.8398], ["Nb", 0.5409, 0.7134, 0.4227], ["O", 0.7182, 0.4127, 0.6012], ["O", 0.4964, 0.6003, 0.8882], ["O", 0.6946, 0.9003, 0.421], ["O", 0.1761, 0.6648, 0.6629], ["O", 0.5918, 0.4171, 0.5272], ["N", 0.5144, 0.0218, 0.54], ["N", 0.3129, 0.482, 0.6803], ["Zr", 0.4925, 0.6843, 0.547], ["O", 0.5739, 0.8054, 0.6126], ["Nb", 0.155, 0.3081, 0.5588], ["O", 0.7716, 0.187, 0.438], ["O", 0.2474, 0.0693, 0.4136], ["Nb", 0.2515, 0.5685, 0.6316], ["Zr", 0.6363, 0.0077, 0.6004], ["O", 0.3368, 0.5844, 0.4094], ["O", 0.0063, 0.9086, 0.7849], ["Zr", 0.9724, 0.3094, 0.4643], ["Nb", 0.7252, 0.4632, 0.6869], ["Nb", 0.4722, 0.409, 0.5926], ["O", 0.9031, 0.7054, 0.3409], ["N", 0.1035, 0.4182, 0.6028], ["Zr", 0.9001, 0.3879, 0.6025], ["O", 0.2702, 0.8979, 0.6142], ["O", 0.4112, 0.4147, 0.7594], ["Zr", 0.6145, 0.4641, 0.4481], ["N", 0.6155, 0.1791, 0.8107], ["Zr", 0.9866, 0.5868, 0.363], ["Nb", 0.9034, 0.111, 0.6875], ["Nb", 0.5297, 0.7432, 0.8438], ["O", 0.432, 0.3535, 0.4155], ["O", 0.8051, 0.6614, 0.2386], ["O", 0.8918, 0.252, 0.6563], ["N", 0.5205, 0.7843, 0.354], ["Zr", 0.9924, 0.5949, 0.4866], ["Zr", 0.8758, 0.7817, 0.4148], ["N", 0.4473, 0.2052, 0.5877], ["Zr", 0.3306, 0.8794, 0.6933], ["N", 0.7425, 0.8817, 0.272], ["O", 0.6726, 0.3013, 0.7222], ["Zr", 0.779, 0.6012, 0.5629], ["Nb", 0.4322, 0.121, 0.4131], ["O", 0.0075, 0.014, 0.8815], ["Nb", 0.5885, 0.2381, 0.5486], ["N", 0.0864, 0.1661, 0.695], ["Nb", 0.887, 0.9808, 0.5363], ["Nb", 0.7569, 0.2958, 0.3756], ["O", 0.7388, 0.1028, 0.3387], ["N", 0.0377, 0.9287, 0.2572], ["O", 0.1126, 0.237, 0.434], ["N", 0.6018, 0.5997, 0.5894], ["O", 0.8814, 0.4025, 0.3257], ["N", 0.7064, 0.7843, 0.8182], ["N", 0.7941, 0.1003, 0.7471], ["O", 0.0515, 0.9164, 0.6373], ["Nb", 0.6911, 0.3901, 0.8005], ["Nb", 0.8808, 0.8137, 0.2843], ["O", 0.8693, 0.9046, 0.3567], ["O", 0.4021, 0.7481, 0.7066], ["Nb", 0.4421, 0.6138, 0.7286], ["Nb", 0.3028, 0.75, 0.4203], ["O", 0.5633, 0.4027, 0.8432], ["Zr", 0.3017, 0.2844, 0.7013], ["N", 0.9493, 0.9457, 0.4728], ["Zr", 0.4076, 0.4329, 0.838], ["O", 0.8371, 0.8121, 0.5683], ["O", 0.3947, 0.9804, 0.7588], ["Nb", 0.718, 0.9374, 0.3397], ["Zr", 0.2277, 0.0629, 0.6016], ["Zr", 0.0305, 0.7182, 0.6417], ["O", 0.7277, 0.2074, 0.5826], ["O", 0.5074, 0.0941, 0.9042], ["N", 0.4735, 0.7832, 0.477], ["N", 0.9867, 0.6391, 0.5689], ["O", 0.1349, 0.8384, 0.7122], ["O", 0.2883, 0.2836, 0.5101], ["O", 0.1729, 0.4262, 0.5011], ["O", 0.835, 0.4414, 0.8355], ["N", 0.753, 0.4405, 0.405], ["O", 0.5409, 0.2166, 0.4706], ["O", 0.0081, 0.7196, 0.4252], ["Zr", 0.155, 0.0893, 0.4752], ["Zr", 0.3125, 0.8671, 0.5386], ["O", 0.5589, 0.923, 0.8015], ["O", 0.496, 0.5655, 0.4795], ["O", 0.5506, 0.014, 0.6744], ["N", 0.6302, 0.695, 0.7106], ["O", 0.9672, 0.2014, 0.5339], ["O", 0.8114, 0.624, 0.486], ["Nb", 0.623, 0.0691, 0.7486], ["N", 0.3969, 0.6118, 0.8015], ["O", 0.9076, 0.5036, 0.6686], ["O", 0.2518, 0.2503, 0.8543], ["O", 0.3345, 0.7084, 0.5748], ["N", 0.7529, 0.5589, 0.7504], ["O", 0.2502, 0.9849, 0.8524], ["Zr", 0.6151, 0.9979, 0.4706], ["O", 0.193, 0.7055, 0.3614], ["O", 0.8206, 0.6601, 0.647], ["O", 0.9061, 0.4009, 0.52], ["Zr", 0.7397, 0.7935, 0.6419], ["N", 0.8756, 0.9073, 0.7058], ["N", 0.003, 0.4695, 0.4232], ["O", 0.5593, 0.1966, 0.3597], ["O", 0.2714, 0.2742, 0.6148], ["Nb", 0.081, 0.9804, 0.715], ["O", 0.3538, 0.4931, 0.5746], ["O", 0.6725, 0.6494, 0.4083], ["O", 0.4247, 0.825, 0.8824], ["O", 0.0897, 0.0966, 0.5588], ["N", 0.7123, 0.9577, 0.5281], ["O", 0.2337, 0.9923, 0.5236], ["O", 0.8183, 0.0049, 0.6224], ["N", 0.4225, 0.9539, 0.4245], ["N", 0.2043, 0.7231, 0.4801], ["O", 0.2814, 0.0975, 0.6788], ["Nb", 0.7828, 0.7579, 0.7607], ["Nb", 0.1496, 0.0612, 0.8334], ["Zr", 0.2964, 0.4041, 0.4447], ["O", 0.2159, 0.1303, 0.7652], ["H", 0.1299, 0.9964, 0.2435], ["H", 0.856, 0.6552, 0.2102], ["H", 0.4547, 0.7261, 0.3261], ["H", 0.7355, 0.9144, 0.2363], ["H", 0.5432, 0.1898, 0.9082], ["H", 0.9299, 0.0261, 0.8836], ["H", 0.3919, 0.8069, 0.9175], ["H", 0.682, 0.1848, 0.8383]]}, "definitions": "The barrier for holes is the channel's valence edge less the insulator's, and that for electrons is the insulator's conduction edge less the channel's. By our own rule, the glass's valence edge passes over one filled level for every 20 anions, which in oxides usually puts it 0.2 to 0.7 eV under the highest, and with nitrogen can put it further. Its conduction edge passes over up to as many empty levels that are spread over fewer than ten atoms.", "run_times": ["r²SCAN and HSE06 on the channel in our DFT code, 2 runs (3 to 12 atoms): 24 to 45 s each on 16 vCPUs (AMD EPYC, Intel Xeon).", "melt, quench and vibrations of the glass with PET-MAD, 6 runs (101 atoms): 1,471 to 3,587 s each on 4 vCPUs (AMD EPYC).", "r²SCAN relaxation of the glass in our DFT code, 6 runs (101 atoms): 143 to 1,300 s each on 16 vCPUs (AMD EPYC, Intel Xeon).", "levels of the glass in our DFT code, once with HSE06 and twice with dielectric-dependent PBE0, 6 runs (101 atoms): 214 to 503 s each on 16 vCPUs (AMD EPYC, Intel Xeon).", "melt and quench of the film with PET-MAD, 16 runs (130 atoms): 1,926 to 2,687 s each on 4 vCPUs (AMD EPYC).", "relaxation of the sheet on the film with PET-MAD and D3, 16 runs (166 atoms): 415 to 777 s each on 4 vCPUs (AMD EPYC).", "r²SCAN+rVV10 relaxation of the stack in our DFT code, 16 runs (166 atoms): 71 to 178 s each on 16 vCPUs (AMD EPYC, Intel Xeon)."]}